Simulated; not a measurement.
{"formula": "Pb2(BO3)Br", "space_group": "P321", "property": "point defect", "of": {"defect": "O vacancy"}, "method": {"name": "HSE06 supercell at one k-point, with the atoms held where r²SCAN left them after a search in PBEsol, and corrected for its size", "program": "VASP 6.6.1, with our DFT code for the band gap and the permittivities, and pydefect 0.10.1 for the correction", "known_error": "Seven anion vacancies' levels were 0.5 eV from measured ones on average."}, "notes": ["Charges from +2 to −4 were calculated, in a supercell of 56 atoms whose images lie 10.0 Å apart. There, at one mean-value k-point, away from Γ, VASP relaxed 16 defect structures with PBEsol, and then, with r²SCAN, the best at each charge that the defect held. A relaxation stops, often at its first step in the second functional, once it is predicted to gain under 4 meV more in the first or 8 meV in the second, and that gain is counted. One that runs out of steps may have up to 50 meV left. The size correction (after Kumagai and Oba) uses a static permittivity of 10.9 to 14.5 by axis.", "A charge more negative than −2 would be unusual for this defect, and isn't counted.", "Only the nearest neighbours are listed, so longer bonds may be left out.", "In such a compound of Pb, HSE06's gap may be too wide as well as too narrow, and the levels' depths err with it.", "The remaining notes are on the crystal's structure and ground state.", "The gap in r²SCAN is typically 20 to 30% too narrow, by our tests.", "With spin–orbit coupling a gap in r²SCAN is usually too narrow, so it needn't be nearer the real one than the gap without."], "caution": "Some of these results are doubtful; see the notes after them.", "structure": {"cell": {"a": 4.99, "c": 6.79}, "sites": [["Pb", "2d", "1/3", "2/3", 0.21], ["B", "1a", 0, 0, 0], ["O", "3e", 0.7238, 0, 0], ["Br", "1b", 0, 0, 0.5]], "relaxed_in": "r²SCAN", "starting_structure": "a calculated one from the Open Quantum Materials Database"}, "values": {"host_band_gap_eV": 4.29, "stable_charges": [2, 0], "further_charges_may_be_stable": true, "transition_levels": [{"charges": "+2/0", "above_valence_band_eV": 2.34, "below_conduction_band_eV": 1.94}]}, "ground_state": {"method": "r²SCAN", "program": "our DFT code", "energy_above_hull_meV_per_atom": 0, "magnetic_order": "none"}, "notes_on_the_results": {"notes": ["VASP then ran HSE06 on seven of the defect's structures and on the perfect cell, with the atoms held. Those are the states that were stable in r²SCAN or might become so, and the hybrid hasn't tested any other charge. The valence-band top is the perfect cell's highest level, moved by r²SCAN's step from its k-point to the true top, and the gap of 4.3 eV is HSE06's by our DFT code. These values leave out spin–orbit coupling, which narrows the ground state's gap by 0.37 eV.", "The study in r²SCAN has these doubts. At a charge of −2, but for the move of the conduction-band bottom to HSE06's, electrons are bound hardly more deeply than in the perfect crystal, if at all, and may lie on the host. So that charge isn't counted. At a charge of −4, but for the move of the conduction-band bottom to HSE06's, electrons are bound hardly more deeply than in the perfect crystal, if at all, and may lie on the host. So that charge isn't counted. Whether a charge more negative than 0 is stable isn't known, since that turns on an energy that this method can't give. The hybrid ran only on its structures, so a level beside a charge of −2 and −4 isn't settled here either.", "As the Fermi level rises through the gap, the defect's charge seems to go from +2 to 0, then −4. (+2/0) lies 2.34 eV above the valence-band top and 1.94 eV below the conduction-band bottom. It takes more than one electron at once (negative U), and there the charge +1 lies 0.18 eV higher. (0/−4) isn't settled, and came out 3.87 eV above the valence-band top and 0.41 eV below the conduction-band bottom. It takes more than one electron at once (negative U), and there the charge −1 lies 0.11 eV higher, −2 lies 0.01 eV higher and −3 lies 0.35 eV higher.", "Counting from the valence-band top, the study from r²SCAN's energies, in the same gap, has (+2/0) at 2.25 eV; (0/−2) at 3.83 eV; (−2/−4) at 3.83 eV. Not all of that study's levels are settled.", "At a charge of +2, its nearest B (at first 1.38 Å away) moves about 0.45 Å outwards. At a charge of 0, its nearest B (at first 1.38 Å away) moves about 0.15 Å inwards. At a charge of −4, one Br atom nearby moves 2.6 Å away from the site, and then has 4 Pb at 3.00 to 3.36 Å, 3 O at 3.16 to 3.41 Å, 2 Br at 3.35 to 3.43 Å and 1 B at 3.56 Å.", "At a charge of −4 the defect has more electrons than its kind usually holds. The extra electrons may be trapped on the host's atoms beside it, and no run shows whether they would be lower if trapped far away."]}, "run_times": {"this_property": ["Our DFT code, r²SCAN single point, 2 runs (7 atoms): 6 s (100 k-points) and 17 s (288 k-points) on 4 vCPUs.", "Our DFT code, HSE06 single point with band energies (7 atoms, 36 k-points, bands at 1 k-point): 14 s on 16 vCPUs (AMD EPYC).", "Our DFT code, r²SCAN single point with band energies (7 atoms, 144 k-points, bands at 4 k-points): 11 s on 4 vCPUs (Intel Xeon).", "Our DFT code, r²SCAN DFPT Γ-point phonons, permittivity and Born charges with their ground state (7 atoms, 100 k-points, further k-points of its own for the field's response): 33 s on 16 vCPUs (Intel Xeon).", "pydefect, finite-size charge corrections, 29 runs: 2 to 4 s each on 4 vCPUs, summing to 83 s.", "Its runs, timed or not, include those on the perfect crystal, and the semilocal search for the defect's structures."]}}